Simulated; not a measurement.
{"formula": "AgZnAsS3", "space_group": "Cc", "property": "infrared spectrum", "method": {"name": "r²SCAN, from the harmonic vibrations at Γ and the Born charges", "program": "dft", "known_error": "In our tests of r²SCAN on 200 measured infrared and Raman lines of 41 crystals, half of the frequencies were within 1.6% and nine in ten within 7%, soft ones worst, but no intensity was compared with a measurement."}, "notes": ["By symmetry, the optical modes are 16A′ + 17A″, seen in both Raman and infrared spectra.", "Only a few kinds of bond are examined in naming a mode's motion, so it may also stretch others.", "The lines are at their harmonic, transverse frequencies. Stability away from Γ wasn't calculated. Intensities are areas, averaged over directions and for a mole of the formula as it's written. A relative one has the largest as 100. Brackets give the direction of the field that is absorbed. Only the main shares of the kinetic energy are given.", "The remaining notes are on the crystal's structure and ground state.", "r²SCAN puts Cu's and Ag's filled d levels too high, so such a compound's gap is typically 0.6 to 1.1 eV too narrow, and can close."], "caution": "Some of these results are doubtful; see the notes after them.", "structure": {"cell": {"a": 6.578, "b": 11.089, "c": 7.619, "beta": 115.04}, "sites": [["Ag", "4a", 0, 0.0425, 0], ["Zn", "4a", 0.0293, 0.2865, 0.5298], ["As", "4a", 0.4974, 0.1364, 0.5012], ["S", "4a", 0.379, 0.3708, 0.1547], ["S", "4a", 0.423, 0.2706, 0.7038], ["S", "4a", 0.4261, 0.0338, 0.1248]], "relaxed_in": "r²SCAN", "starting_structure": "a calculated one from the Alexandria database"}, "values": {"infrared_active_lines": 33, "strongest_line_cm-1": 260, "its_intensity_km_per_mol": 257, "total_intensity_km_per_mol": 1676, "highest_polar_longitudinal_frequency_cm-1": 392, "lines": [{"frequency_cm-1": 36, "symmetry": "A″ (∥ b)", "relative_intensity": 1, "raman_active": true, "kinetic_energy": "Ag 75%"}, {"frequency_cm-1": 37, "symmetry": "A′ (⊥ b)", "relative_intensity": 0, "raman_active": true, "kinetic_energy": "Ag 79%"}, {"frequency_cm-1": 49, "symmetry": "A″ (∥ b)", "relative_intensity": 0, "raman_active": true, "kinetic_energy": "Ag 72%"}, {"frequency_cm-1": 57, "symmetry": "A′ (⊥ b)", "relative_intensity": 0, "raman_active": true, "kinetic_energy": "Ag 60%, Zn 20%, S 16%"}, {"frequency_cm-1": 71, "symmetry": "A″ (∥ b)", "relative_intensity": 0, "raman_active": true, "kinetic_energy": "Ag 45%, As 30%"}, {"frequency_cm-1": 76, "symmetry": "A′ (⊥ b)", "relative_intensity": 0, "raman_active": true, "kinetic_energy": "Ag 53%, Zn 22%"}, {"frequency_cm-1": 84, "symmetry": "A′ (⊥ b)", "relative_intensity": 0, "raman_active": true, "kinetic_energy": "Zn 48%, S 21%, As 20%"}, {"frequency_cm-1": 87, "symmetry": "A″ (∥ b)", "relative_intensity": 2, "raman_active": true, "kinetic_energy": "Zn 50%, Ag 26%, S 20%"}, {"frequency_cm-1": 106, "symmetry": "A″ (∥ b)", "relative_intensity": 4, "raman_active": true, "kinetic_energy": "As 38%, Zn 37%"}, {"frequency_cm-1": 115, "symmetry": "A′ (⊥ b)", "relative_intensity": 13, "raman_active": true, "kinetic_energy": "As 41%, Zn 24%, S 23%"}, {"frequency_cm-1": 122, "symmetry": "A″ (∥ b)", "relative_intensity": 6, "raman_active": true, "kinetic_energy": "Zn 35%, S 34%, As 29%"}, {"frequency_cm-1": 136, "symmetry": "A″ (∥ b)", "relative_intensity": 2, "raman_active": true, "kinetic_energy": "As 38%, S 23%, Zn 22%"}, {"frequency_cm-1": 138, "symmetry": "A′ (⊥ b)", "relative_intensity": 4, "raman_active": true, "kinetic_energy": "Zn 37%, As 37%, S 23%"}, {"frequency_cm-1": 147, "symmetry": "A″ (∥ b)", "relative_intensity": 7, "raman_active": true, "kinetic_energy": "Zn 41%, As 28%, S 28%"}, {"frequency_cm-1": 157, "symmetry": "A′ (⊥ b)", "relative_intensity": 0, "raman_active": true, "kinetic_energy": "Zn 36%, As 32%, S 31%"}, {"frequency_cm-1": 190, "symmetry": "A″ (∥ b)", "relative_intensity": 2, "raman_active": true, "kinetic_energy": "S 70%"}, {"frequency_cm-1": 191, "symmetry": "A′ (⊥ b)", "relative_intensity": 25, "raman_active": true, "kinetic_energy": "S 73%"}, {"frequency_cm-1": 216, "symmetry": "A″ (∥ b)", "relative_intensity": 21, "raman_active": true, "kinetic_energy": "S 85%"}, {"frequency_cm-1": 218, "symmetry": "A′ (⊥ b)", "relative_intensity": 20, "raman_active": true, "kinetic_energy": "S 85%"}, {"frequency_cm-1": 222, "symmetry": "A′ (⊥ b)", "relative_intensity": 27, "raman_active": true, "kinetic_energy": "S 76%, As 17%"}, {"frequency_cm-1": 233, "symmetry": "A″ (∥ b)", "relative_intensity": 27, "raman_active": true, "kinetic_energy": "S 69%, Zn 24%"}, {"frequency_cm-1": 260, "symmetry": "A′ (⊥ b)", "relative_intensity": 100, "raman_active": true, "kinetic_energy": "S 72%, Zn 19%", "motion": "stretches Zn–S"}, {"frequency_cm-1": 266, "symmetry": "A″ (∥ b)", "relative_intensity": 72, "raman_active": true, "kinetic_energy": "S 78%", "motion": "stretches Zn–S and As–S"}, {"frequency_cm-1": 275, "symmetry": "A′ (⊥ b)", "relative_intensity": 50, "raman_active": true, "kinetic_energy": "S 81%", "motion": "stretches Zn–S"}, {"frequency_cm-1": 279, "symmetry": "A″ (∥ b)", "relative_intensity": 12, "raman_active": true, "kinetic_energy": "S 73%", "motion": "stretches Zn–S"}, {"frequency_cm-1": 299, "symmetry": "A′ (⊥ b)", "relative_intensity": 23, "raman_active": true, "kinetic_energy": "S 80%, Zn 15%", "motion": "stretches Zn–S"}, {"frequency_cm-1": 304, "symmetry": "A′ (⊥ b)", "relative_intensity": 80, "raman_active": true, "kinetic_energy": "S 83%, As 16%", "motion": "stretches As–S"}, {"frequency_cm-1": 304, "symmetry": "A″ (∥ b)", "relative_intensity": 4, "raman_active": true, "kinetic_energy": "S 91%", "motion": "stretches Zn–S"}, {"frequency_cm-1": 321, "symmetry": "A″ (∥ b)", "relative_intensity": 15, "raman_active": true, "kinetic_energy": "S 90%", "motion": "stretches Zn–S"}, {"frequency_cm-1": 336, "symmetry": "A′ (⊥ b)", "relative_intensity": 58, "raman_active": true, "kinetic_energy": "S 78%, As 20%", "motion": "stretches As–S"}, {"frequency_cm-1": 338, "symmetry": "A″ (∥ b)", "relative_intensity": 25, "raman_active": true, "kinetic_energy": "S 78%, As 21%", "motion": "stretches As–S"}, {"frequency_cm-1": 372, "symmetry": "A′ (⊥ b)", "relative_intensity": 15, "raman_active": true, "kinetic_energy": "S 81%, As 18%", "motion": "stretches As–S"}, {"frequency_cm-1": 383, "symmetry": "A″ (∥ b)", "relative_intensity": 33, "raman_active": true, "kinetic_energy": "S 81%, As 18%", "motion": "stretches As–S"}]}, "ground_state": {"method": "r²SCAN", "program": "dft", "energy_above_hull_meV_per_atom": 35, "magnetic_order": "none"}, "notes_on_the_results": {"notes": ["The second strongest line, at 304 cm⁻¹, is 80% as strong as the strongest, so a small error could make them change places.", "The Born charges, as means over directions and each element's atoms, are 1.08 for Ag, 2.19 for Zn, 2.45 for As and −1.91 for S. A line's dipole needn't follow from the mean Born charges, since their principal values run from 1.27 to 3.33 for As and from −3.25 to −1.00 for S."]}, "run_times": {"this_property": ["r²SCAN DFPT Γ-point phonons, permittivity and Born charges with their ground state (12 atoms, 63 k-points, further k-points of its own for the field's response): 50 s on 16 vCPUs (AMD EPYC)."]}}